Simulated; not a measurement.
{"formula": "Ag3Ga8Al2", "space_group": "C2/m", "property": "Bader charges", "method": {"name": "r²SCAN, with Bader's analysis of the density", "program": "our DFT code", "known_error": "In our tests on over 100 crystals, our DFT code's and VASP's mean charges of an element differed by 0.01 e in the median, and by about 0.3 e at most, in perchlorates, where our DFT code's match a calculation with all the electrons."}, "notes": ["Sites are numbered by element in the order of the structure's list, and are given only where an element's atoms differ by 0.05 e or more.", "A Bader charge is not an oxidation state: in a salt it's usually smaller, and in an alloy it also counts how the atoms share the space.", "Our own script averages the atoms' charges, and gives any maximum of the density on a bond between two like atoms of a non-metal or metalloid to those atoms.", "Electrons between the atoms, as in an electride, count as an atom's unless the density has a maximum there."], "values": {"mean_charges_e": {"Ag": -0.21, "Ga": -0.19, "Al": 1.08}, "charges_of_unlike_sites_e": {"Ga1": -0.17, "Ga2": -0.38, "Ga3": -0.1}, "mean_basin_volumes_Å3": {"Ag": 18.7, "Ga": 19.4, "Al": 12.8}}, "structure": {"cell": {"a": 12.413, "b": 8.525, "c": 4.48, "beta": 91.25}, "sites": [["Ag", "2a", 0, 0, 0], ["Ag", "4h", 0, 0.2185, 0.5], ["Ga", "4i", 0.1643, 0, 0.5825], ["Ga", "4i", 0.4379, 0, 0.7426], ["Ga", "8j", 0.1524, 0.2218, 0.0652], ["Al", "4i", 0.3251, 0, 0.2319]], "relaxed_in": "r²SCAN", "starting_structure": "a calculated one from the Alexandria database"}, "ground_state": {"method": "r²SCAN", "program": "our DFT code", "energy_above_hull_meV_per_atom": 123, "magnetic_order": "none"}, "run_times": {"this_property": ["Our DFT code, r²SCAN single point with Bader charges (13 atoms, 384 k-points): 23 s on 16 vCPUs (AMD EPYC)."]}}